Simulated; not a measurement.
{"formula": "Sr2Ir2CuSi3", "space_group": "Amm2", "property": "Bader charges", "method": {"name": "r²SCAN, with Bader's analysis of the density", "program": "our DFT code", "known_error": "In our tests on over 100 crystals, our DFT code's and VASP's mean charges of an element differed by 0.01 e in the median, and by about 0.3 e at most, in perchlorates, where our DFT code's match a calculation with all the electrons."}, "notes": ["Sites are numbered by element in the order of the structure's list, and are given only where an element's atoms differ by 0.05 e or more.", "A Bader charge is not an oxidation state: in a salt it's usually smaller, and in an alloy it also counts how the atoms share the space.", "Our own script averages the atoms' charges, and gives any maximum of the density on a bond between two like atoms of a non-metal or metalloid to those atoms.", "Electrons between the atoms, as in an electride, count as an atom's unless the density has a maximum there.", "The values leave out spin–orbit coupling."], "values": {"mean_charges_e": {"Sr": 1.36, "Ir": -1.39, "Cu": -0.51, "Si": 0.19}, "charges_of_unlike_sites_e": {"Si1": 0.71, "Si2": 0.73, "Si3": -0.87}, "mean_basin_volumes_Å3": {"Sr": 17.3, "Ir": 22.8, "Cu": 19.5, "Si": 17.2}}, "structure": {"cell": {"a": 4.158, "b": 4.248, "c": 17.134}, "sites": [["Sr", "2a", 0, 0, 0], ["Sr", "2b", 0.5, 0, 0.2019], ["Ir", "2a", 0, 0, 0.3508], ["Ir", "2b", 0.5, 0, 0.8514], ["Cu", "2a", 0, 0, 0.6355], ["Si", "2a", 0, 0, 0.7802], ["Si", "2b", 0.5, 0, 0.4222], ["Si", "2b", 0.5, 0, 0.567]], "relaxed_in": "r²SCAN", "starting_structure": "a calculated one, made by putting other elements into a structure from the Materials Project or the Crystallography Open Database and relaxing it with the learned potential PET-OMat"}, "ground_state": {"method": "r²SCAN", "program": "our DFT code", "energy_above_hull_meV_per_atom": 38, "magnetic_order": "none"}, "run_times": {"this_property": ["Our DFT code, r²SCAN single point with Bader charges (8 atoms, 576 k-points): 56 s on 4 vCPUs (AMD EPYC)."]}}